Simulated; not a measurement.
{"formula": "LaBiV2O8", "space_group": "I-4m2", "property": "elastic stiffness", "method": {"name": "r²SCAN, from the stresses under strains of about 1% with the atoms relaxed, at 0 K", "program": "dft", "known_error": "In our tests of r²SCAN on semiconductors and insulators without moments, the bulk modulus was typically 6% from the measured one (167 crystals), and the shear modulus 4%, mostly too high (57)."}, "notes": ["The constants are the independent ones, in Voigt's notation, with x along a and y in the plane of a and b.", "The first three moduli are a polycrystal's, as Hill's means of Reuss's and Voigt's bounds, and they give the sound speeds and the Debye temperature. The hydrostatic bulk modulus is a single crystal's, in the limit of zero pressure. The minimum conductivity is Cahill's estimate of what vibrations alone would carry in the same solid fully disordered, at high temperature, and isn't the crystal's.", "An elastically stable crystal can still have unstable vibrations.", "The values leave out spin–orbit coupling.", "The remaining notes are on the crystal's structure and ground state.", "With spin–orbit coupling a gap in r²SCAN is usually too narrow, so it needn't be nearer the real one than the gap without."], "caution": "Some of these results are doubtful; see the notes after them.", "structure": {"cell": {"a": 7.389, "c": 6.494}, "sites": [["La", "2a", 0, 0, 0], ["Bi", "2c", 0, 0.5, 0.25], ["V", "2b", 0, 0, 0.5], ["V", "2d", 0, 0.5, 0.75], ["O", "8i", 0.1804, 0, 0.6656], ["O", "8i", 0.323, 0, 0.0799]], "relaxed_in": "r²SCAN", "starting_structure": "a calculated one from the Materials Project"}, "values": {"bulk_modulus_GPa": 118, "shear_modulus_GPa": 34.5, "young_modulus_GPa": 94.4, "poisson_ratio": 0.37, "elastically_stable": true, "elastic_constants_GPa": {"C11": 194, "C12": 44.9, "C13": 84.2, "C33": 288, "C44": 33.9, "C66": 7.7}, "density_g_per_cm3": 5.41, "hydrostatic_bulk_modulus_GPa": 114, "bulk_modulus_bounds_GPa": [114, 122], "shear_modulus_bounds_GPa": [23.1, 45.9], "universal_anisotropy_index": 5.0, "bulk_over_shear_modulus": 3.43, "young_moduli_along_x_y_z_GPa": [167, 167, 229], "linear_compressibilities_along_x_y_z_per_TPa": [3.74, 3.74, 1.29], "longitudinal_sound_speed_km_per_s": 5.51, "transverse_sound_speed_km_per_s": 2.53, "mean_sound_speed_km_per_s": 2.85, "debye_temperature_K": 345, "minimum_lattice_thermal_conductivity_W_per_m_K": 0.98}, "ground_state": {"method": "r²SCAN", "program": "dft", "energy_above_hull_meV_per_atom": 7, "magnetic_order": "none"}, "notes_on_the_results": {"notes": ["The crystal is so anisotropic that its polycrystal's shear modulus, and what follows from that, is only a rough guide.", "The remaining notes are on the crystal's structure and ground state.", "Without spin–orbit coupling, a wide gap in r²SCAN of an oxide of Bi is typically within about 10% of the measured edge of absorption."]}, "run_times": {"this_property": ["r²SCAN relaxation in a fixed cell for the elastic constants, 4 runs (12 atoms, 5×5×5 k-mesh): from 13 s (4 steps) to 26 s (7 steps) on 16 vCPUs (AMD EPYC), summing to 79 s.", "r²SCAN relaxation in a fixed cell for the elastic constants (12 atoms, 5×5×5 k-mesh, 1 step): 14 s on 4 vCPUs (AMD EPYC).", "Together these used 22 vCPU-minutes."]}}